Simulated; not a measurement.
{"formula": "FeAu2CrS4", "space_group": "P-3m1", "property": "refractive index and optical absorption", "method": {"name": "r²SCAN by independent particles, moved to HSE06's gap, without excitons, local fields, phonons or spin–orbit coupling", "program": "dft", "known_error": "We have no test on magnets, and in our tests on 54 other crystals with direct gaps over 1.2 eV, it missed the refractive index measured below the gap by 3% on average."}, "notes": ["Spin–orbit coupling, which is left out, narrows the band gap by an estimated 0.08 eV, and may move the onsets by as much.", "HSE06 can open a false gap in a magnetic chalcogenide, pnictide or intermetallic compound of V, Cr, Fe, Co or Ni that is really a metal, or make a real gap far too wide: in one of our tests three times the measured one.", "The onsets share the error of HSE06's gap. In our tests on 44 magnetic insulators of 3d metals, HSE06 missed the measured gap, mostly an edge of absorption, by 0.7 eV on average, and was usually too wide.", "The remaining notes are on the crystal's structure and ground state.", "r²SCAN's large moments can open a gap in a chalcogenide or pnictide of Fe, Co or Ni that is really a metal, as FeSe is, though a real gap may also be over twice as wide.", "r²SCAN can choose the wrong magnetic order, or give one to a crystal that really has none."], "caution": "Some of these results are doubtful; see the notes after them.", "structure": {"cell": {"a": 3.422, "c": 14.234}, "sites": [["Fe", "1a", 0, 0, 0], ["Au", "2d", "1/3", "2/3", 0.245], ["Cr", "1b", 0, 0, 0.5], ["S", "2d", "1/3", "2/3", 0.0835], ["S", "2d", "1/3", "2/3", 0.4075]], "relaxed_in": "r²SCAN", "starting_structure": "a calculated one from the Open Quantum Materials Database"}, "values": {"refractive_index_at_long_wavelengths": 3.19, "electronic_permittivity": 10.2, "refractive_index_at_589_nm": 3.75, "refractive_index_at_589_nm_by_polarisation": {"across c": 3.67, "along c": 3.9}, "birefringence_at_long_wavelengths": 0.102, "birefringence_at_589_nm": 0.438, "abbe_number": null, "onset_of_direct_absorption_at_1_per_μm_eV": 1.54, "onset_above_band_gap_eV": 0.18, "onset_of_direct_absorption_at_10_per_μm_eV": 2.15, "direct_absorption_at_589_nm_per_μm": 6.6, "efficiency_of_an_ideal_solar_cell_0.5_μm_thick_by_direct_absorption_percent": 27.0}, "ground_state": {"method": "r²SCAN", "program": "dft", "energy_above_hull_meV_per_atom": 35, "magnetic_order": "antiferromagnetic"}, "notes_on_the_results": {"notes": ["Every transition is moved up by 1.07 eV, which makes the least direct gap 1.51 eV, as in HSE06. The band gap in HSE06 is 1.36 eV, and without phonons nothing is absorbed between the two.", "The transition across r²SCAN's least direct gap is weak: its Kane energy 2|p|²/m is 0.20 eV, as a mean over polarisations (0.30 across c and 0.01 along c). The first transition at that point whose mean Kane energy is 1 eV or more lies 1.87 eV higher.", "Some polarisation reaches 1 per μm at 1.51 eV, and at 1.85 eV all of them do, a spread of 0.34 eV. By axis, it is first reached at 1.52 eV across c and 1.82 eV along c.", "Up to 9 eV, the mean ε₂, smoothed by 0.1 eV, has a peak of 13 at 4.9 eV.", "Light of 589 nm lies above the direct gap, so the index there is the real part of a complex one, which we haven't tested and which can change fast with the wavelength. The mean index rises by 0.0127 from 656 to 486 nm, for an Abbe number of 216.7, which doesn't count, since the crystal absorbs at or near those wavelengths.", "Sunlight (AM1.5G) offers 34.4 mA/cm² above the band gap of 1.36 eV, of which a film 500 nm thick on a mirror, with no reflection at its front, absorbs 27.7 by direct transitions. With only the radiative loss of a perfect absorber with that gap, a film's efficiency would be 27.0%. That is as uncertain as the absorption near the edge.", "The shift exceeds the gap that it corrects, so the strength of the absorption near the edge is uncertain. Where that absorption is strong, the index is uncertain too, even at long wavelengths. In a magnet one shift for all transitions is crude, and those within an ion's own shell, which colour many such crystals, are missing. Its magnetic order, with its orbitals, has less symmetry than the given structure, and so adds to any difference between polarisations. Domains, or warmth, would average that part out. If p, d or f levels of Au form a band edge, spin–orbit coupling mixes them, which can brighten a weak or forbidden transition, though not one that parity forbids, and can shrink the spread between polarisations.", "The order of its spins splits polarisations that the given structure makes alike, so the spread of the onsets is unsure, and the birefringence may owe something to that order.", "The remaining notes are on the crystal's structure and ground state.", "In its magnetic order, a distortion strains the crystal by up to 0.3% and shifts atoms by up to 0.02 Å, which is averaged out in the structure that is given."]}, "run_times": {"this_property": ["HSE06 single point with band energies (16 atoms, 24 k-points, bands at 9 k-points, spin-polarised): 45 s on 16 vCPUs (AMD EPYC).", "r²SCAN single point with independent-particle optics (16 atoms, 140 k-points, 70-point k-mesh for the optics, 170 bands, k·p interpolation between the k-points, spin-polarised): 55 s on 16 vCPUs (AMD EPYC).", "r²SCAN single point with independent-particle optics (16 atoms, 140 k-points, 1 k-point for the optics, 40 empty bands, spin-polarised): 53 s on 16 vCPUs (AMD EPYC).", "Together these used 41 vCPU-minutes."]}}